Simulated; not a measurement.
{"material": "amorphous SiO₂/largely crystalline HfO₂ with an oxide layer of 50% Gd and 50% Tm", "family": "dipole layers between amorphous silica and largely crystalline hafnia", "design": {"dopant": "Tm", "codopant": "Gd", "share": 50}, "added_cations_1e14_per_cm2": {"Gd": 3.63, "Tm": 3.63}, "method": "Learned potentials made this structure. NEP89 quenched the two films, and PET-MAD relaxed them, and then, with every mass set to 25 u, melted the middle of the stack at 5000 K, held it at 3200 K for 4.5 ps, cooled it to 1400 K in 9 ps and then to 100 K, and relaxed it. r²SCAN in VASP at 420 eV (PAW, Γ point, dipole correction) then relaxed it for up to 12 steps, towards 0.12 eV/Å. Atoms tagged 0 stayed where the potentials put them, and those tagged 2 moved as one body. A threshold shift is the vacuum step of a blank, which is the same stack with a layer of HfO₂, less this stack's. The learned potential is poor for open 4f shells, so it melted Y in place of Gd, and only the DFT relaxation tells the two apart. There Gd is trivalent, with its 4f electrons held in the core, so their levels are left out of the gap. The learned potential is poor for open 4f shells, so it melted Lu in place of Tm, and only the DFT relaxation tells the two apart. There Tm is trivalent, with its 4f electrons held in the core, so their levels are left out of the gap. Our DFT code has no PAW file of Eu, Gd or Yb with 4f in the core, so VASP calculated these cells. The undoped ones are our DFT code's.", "check_against_measurements": "This method missed its check: for six elements, differences between mean shifts were 0.32 V off, where 0.25 was allowed and predicting no change gives 0.44. That supports a large change's direction, and not its size. The other quantities are unchecked. Measured with Gd alone, in other stacks: about −0.35 V from a cap of unknown dose, though +0.11 V without the gate's silicon overlayer (Caraveo-Frescas et al., Applied Physics Letters, 2012). No measured shift was compared for Tm.", "limits": "There is no silicon channel, gate metal or fixed charge, and the layer was put at the interface by hand. The potentials have no explicit long-range electrostatics. PET-MAD's energies favour large dipoles more than r²SCAN's do, so it probably exaggerates differences between layers. The slab's free faces can set its gap. The melt's height is fixed by an assumed volume for each oxide, which the added thickness mostly repeats.", "note": "This is one small glass. Its step scatters from glass to glass by 0.6 to 1.2 V, depending on the layer, so only the mean of many is a prediction. A state's shares are of its weight inside VASP's PAW spheres, and another division would give other shares.", "caution": "Some of these results are doubtful; see the notes after them.", "zero_of_the_shifts": "The blank only adds HfO₂ to HfO₂, which should shift nothing, yet its vacuum step lies 0.26 ± 0.05 V from that of the stack with no layer, for an unknown cause. So the zero of these shifts is unsure by about that much, and those from the blank were mostly more negative than the measured ones.", "threshold_shift_of_all_cells_V": {"mean": -0.281, "standard_error": 0.082, "cells": 128, "mean_from_the_stack_with_no_layer": -0.016}, "r2SCAN": {"vacuum_step_hafnia_less_silica_eV": -1.387, "slab_gap_eV": 4.212, "highest_filled_state_shares": {"O": 0.9, "Si": 0.0, "Hf": 0.0, "Tm": 0.03, "Gd": 0.06}, "lowest_empty_state_shares": {"O": 0.15, "Si": 0.0, "Hf": 0.79, "Tm": 0.02, "Gd": 0.03}, "threshold_shift_V": 0.471, "largest_force_left_eV_per_angstrom": 0.588, "dopants": {"Gd": {"effective_coordination_number": 5.01, "oxygen_bond_angstrom": 2.276, "share_of_its_oxygens_on_Si": 0.79, "share_of_its_oxygens_on_Hf": 0.37}, "Tm": {"effective_coordination_number": 5.16, "oxygen_bond_angstrom": 2.212, "share_of_its_oxygens_on_Si": 0.63, "share_of_its_oxygens_on_Hf": 0.42}}, "Si_O_Si_bridges": 38, "oxygens_on_one_Si": 20, "O_O_bonds": 0}, "structure_from_the_learned_potentials": {"cell_angstrom": [10.5, 10.5, 30.0], "elements": "O O O O O O O O O O Si O O Si O Si O Si Si Si O O Si O Si Si O O O O O O O O O Si Si Si Si O O O O Si Si Si Si O O O O O O Si O Si Si Si O Si Si O O O Si O O O O O O O O O Hf O O Hf O O O O Hf Hf O Hf Hf O O O O O O O Hf Hf Hf O O O Hf O O O O Hf O O O O O Hf Hf O O O O Hf O O O Hf Hf O O Hf Hf O O O Hf O Hf O O Hf Hf O Hf O Hf O O O Tm O O O Tm O O O Tm O Gd O O O Gd O O Tm Gd Gd", "tags": "11111101011001100110110011000111111010000000110010101101010001010100000021221212222211112112111112211221111222121222221121212211222221111121221111111111111111111111", "positions_angstrom": [[3.392, 10.363, 14.369], [7.076, 6.881, 15.961], [9.218, 10.294, 11.084], [1.302, 0.394, 10.348], [0.978, 5.394, 13.92], [2.035, 8.48, 15.235], [4.453, 9.65, 7.154], [0.601, 2.446, 11.749], [8.537, 1.467, 6.706], [8.173, 7.184, 10.823], [3.542, 8.742, 14.564], [7.376, 3.233, 5.393], [0.946, 4.693, 7.394], [4.744, 6.561, 12.828], [6.352, 0.29, 11.056], [6.876, 3.673, 9.316], [5.668, 2.308, 6.918], [9.023, 0.4, 15.756], [1.685, 1.992, 10.663], [7.638, 4.477, 6.434], [7.637, 4.628, 10.413], [6.988, 2.132, 9.698], [7.037, 1.801, 6.178], [3.736, 7.984, 9.213], [10.032, 5.37, 13.196], [10.35, 10.298, 9.92], [4.227, 7.091, 6.807], [0.634, 2.072, 6.986], [2.06, 8.692, 7.288], [7.544, 9.184, 12.578], [3.796, 7.858, 13.211], [4.402, 6.232, 11.229], [8.081, 1.406, 12.835], [9.964, 5.606, 11.581], [4.659, 8.245, 15.614], [10.15, 5.696, 7.418], [7.051, 7.89, 11.752], [1.544, 3.213, 7.724], [5.978, 0.838, 9.565], [6.539, 0.26, 5.801], [0.088, 8.867, 9.12], [5.784, 6.479, 8.783], [7.687, 3.846, 7.932], [4.573, 2.698, 8.044], [8.541, 6.31, 15.576], [4.913, 7.184, 9.984], [0.469, 8.68, 7.538], [9.09, 5.178, 6.293], [5.866, 8.271, 10.702], [5.279, 3.87, 8.958], [10.163, 0.125, 14.612], [10.352, 9.984, 6.762], [3.112, 2.028, 11.44], [7.804, 0.138, 11.867], [9.738, 0.863, 8.893], [5.294, 2.514, 16.108], [5.798, 6.813, 7.176], [8.851, 5.772, 10.397], [4.536, 1.378, 8.999], [9.944, 0.983, 7.292], [3.575, 8.362, 7.624], [6.361, 6.884, 12.829], [6.461, 5.6, 6.347], [4.61, 5.415, 13.961], [6.073, 9.755, 7.017], [8.344, 4.721, 15.524], [9.519, 5.755, 8.911], [6.605, 8.215, 6.865], [3.15, 3.108, 7.383], [6.627, 10.364, 8.433], [1.504, 2.949, 9.311], [10.481, 7.232, 7.021], [4.628, 1.243, 22.79], [7.816, 9.894, 15.878], [1.126, 7.964, 24.18], [1.123, 9.218, 22.596], [7.904, 10.014, 18.815], [6.374, 5.38, 23.079], [6.397, 10.374, 20.892], [1.128, 6.493, 22.792], [6.374, 4.005, 24.55], [8.122, 9.22, 22.597], [9.875, 5.382, 23.079], [4.627, 2.713, 24.181], [4.682, 10.079, 18.863], [1.121, 3.874, 20.465], [9.784, 0.789, 19.081], [10.148, 5.262, 20.626], [8.125, 6.496, 22.789], [3.13, 7.764, 20.197], [2.915, 5.181, 20.888], [1.128, 3.967, 22.6], [6.171, 5.011, 20.932], [4.999, 2.09, 19.713], [3.011, 6.193, 18.787], [1.288, 8.745, 20.393], [3.067, 0.992, 19.324], [2.877, 1.565, 24.607], [2.875, 4.006, 24.558], [2.749, 2.554, 20.531], [8.499, 3.536, 17.203], [9.87, 1.566, 24.607], [2.877, 6.817, 24.607], [4.693, 4.85, 18.804], [10.041, 0.411, 17.071], [6.469, 6.089, 19.283], [2.803, 5.884, 16.691], [6.375, 9.257, 24.555], [8.126, 1.248, 22.781], [4.625, 6.495, 22.788], [2.426, 1.49, 17.505], [9.873, 0.13, 23.08], [4.487, 3.837, 20.545], [6.374, 6.814, 24.606], [9.875, 6.816, 24.605], [4.631, 9.219, 22.594], [4.622, 3.968, 22.598], [2.875, 0.131, 23.079], [2.962, 10.225, 20.969], [10.375, 3.756, 17.01], [1.124, 1.243, 22.796], [4.723, 8.962, 20.559], [4.627, 7.964, 24.179], [9.641, 10.394, 20.879], [2.876, 9.257, 24.548], [8.125, 2.714, 24.176], [6.409, 0.944, 18.95], [8.079, 2.056, 18.608], [8.125, 3.972, 22.594], [6.38, 1.563, 24.604], [8.124, 7.965, 24.181], [9.874, 4.008, 24.551], [6.378, 0.128, 23.079], [9.92, 7.9, 20.468], [5.12, 7.118, 18.099], [9.764, 6.412, 18.984], [8.084, 8.889, 20.495], [8.097, 5.023, 18.524], [1.125, 2.716, 24.184], [1.223, 10.242, 19.107], [2.876, 5.378, 23.084], [9.87, 9.258, 24.552], [8.024, 7.458, 18.917], [3.96, 3.433, 16.128], [1.119, 6.641, 15.592], [6.387, 3.704, 16.368], [9.244, 6.59, 14.092], [1.817, 4.55, 18.694], [1.924, 3.447, 16.785], [8.546, 1.988, 15.553], [9.727, 6.699, 16.683], [5.443, 2.121, 14.506], [4.918, 5.637, 16.073], [1.629, 2.117, 14.783], [3.444, 1.894, 13.516], [5.628, 1.261, 17.077], [1.162, 7.247, 18.74], [0.136, 2.392, 19.69], [6.348, 8.729, 16.852], [9.282, 3.933, 13.341], [6.292, 7.717, 20.64], [10.256, 2.029, 13.493], [1.531, 0.164, 15.873], [7.369, 3.192, 14.098]]}, "structure_after_r2SCAN": {"cell_angstrom": [10.5, 10.5, 30.0], "elements": "O O O O O O O O O O Si O O Si O Si O Si Si Si O O Si O Si Si O O O O O O O O O Si Si Si Si O O O O Si Si Si Si O O O O O O Si O Si Si Si O Si Si O O O Si O O O O O O O O O Hf O O Hf O O O O Hf Hf O Hf Hf O O O O O O O Hf Hf Hf O O O Hf O O O O Hf O O O O O Hf Hf O O O O Hf O O O Hf Hf O O Hf Hf O O O Hf O Hf O O Hf Hf O Hf O Hf O O O Tm O O O Tm O O O Tm O Gd O O O Gd O O Tm Gd Gd", "tags": "11111101011001100110110011000111111010000000110010101101010001010100000021221212222211112112111112211221111222121222221121212211222221111121221111111111111111111111", "positions_angstrom": [[3.016, 9.877, 14.134], [6.547, 6.348, 15.778], [9.197, 10.25, 11.075], [1.281, 0.389, 10.359], [0.529, 4.962, 14.147], [1.653, 7.998, 15.055], [4.453, 9.65, 7.154], [0.851, 2.407, 11.881], [8.537, 1.467, 6.706], [8.125, 7.103, 10.849], [3.158, 8.263, 14.395], [7.376, 3.233, 5.393], [0.946, 4.693, 7.394], [4.64, 6.204, 12.683], [6.281, 0.135, 10.977], [6.876, 3.673, 9.316], [5.668, 2.308, 6.918], [8.565, -0.005, 15.386], [1.771, 1.971, 10.627], [7.638, 4.477, 6.434], [7.623, 4.608, 10.409], [6.971, 2.136, 9.763], [7.037, 1.801, 6.178], [3.736, 7.984, 9.213], [9.744, 5.059, 13.153], [10.341, 10.285, 9.914], [4.227, 7.091, 6.807], [0.634, 2.072, 6.986], [2.06, 8.692, 7.288], [7.489, 9.04, 12.545], [3.489, 7.31, 13.105], [4.38, 5.994, 11.066], [7.888, 1.259, 12.678], [9.946, 5.472, 11.578], [4.229, 7.757, 15.49], [10.15, 5.696, 7.418], [6.959, 7.732, 11.779], [1.544, 3.213, 7.724], [5.978, 0.838, 9.565], [6.539, 0.26, 5.801], [0.088, 8.867, 9.12], [5.784, 6.479, 8.783], [7.687, 3.846, 7.932], [4.573, 2.698, 8.044], [8.051, 5.883, 15.35], [4.86, 7.104, 9.962], [0.469, 8.68, 7.538], [9.09, 5.178, 6.293], [5.767, 8.154, 10.767], [5.279, 3.87, 8.958], [9.733, -0.231, 14.266], [10.352, 9.984, 6.762], [3.252, 1.94, 11.27], [7.704, -0.045, 11.783], [9.738, 0.863, 8.893], [4.97, 1.97, 15.769], [5.798, 6.813, 7.176], [8.851, 5.727, 10.398], [4.536, 1.378, 8.999], [9.944, 0.983, 7.292], [3.575, 8.362, 7.624], [6.201, 6.74, 12.821], [6.461, 5.6, 6.347], [4.67, 4.895, 13.666], [6.073, 9.755, 7.017], [7.944, 4.282, 15.284], [9.519, 5.755, 8.911], [6.605, 8.215, 6.865], [3.15, 3.108, 7.383], [6.627, 10.364, 8.433], [1.504, 2.949, 9.311], [10.481, 7.232, 7.021], [4.212, 0.528, 22.37], [7.359, 9.479, 15.517], [0.71, 7.25, 23.76], [0.707, 8.503, 22.177], [7.499, 9.428, 18.458], [5.959, 4.665, 22.659], [5.97, 9.717, 20.493], [0.712, 5.778, 22.372], [5.958, 3.29, 24.13], [7.706, 8.505, 22.177], [9.459, 4.667, 22.66], [4.212, 1.998, 23.761], [4.302, 9.499, 18.48], [0.729, 3.208, 20.067], [9.362, 0.157, 18.716], [9.753, 4.58, 20.222], [7.709, 5.781, 22.37], [2.584, 7.145, 19.916], [2.532, 4.556, 20.526], [0.713, 3.252, 22.18], [5.752, 4.338, 20.565], [4.581, 1.484, 19.344], [2.628, 5.595, 18.519], [0.815, 8.162, 19.999], [2.683, 0.396, 18.97], [2.461, 0.85, 24.187], [2.459, 3.291, 24.138], [2.357, 1.91, 20.21], [8.112, 3.013, 16.917], [9.455, 0.852, 24.187], [2.462, 6.102, 24.188], [4.355, 4.268, 18.398], [9.565, -0.08, 16.728], [6.012, 5.524, 19.017], [2.512, 5.285, 16.432], [5.959, 8.542, 24.135], [7.71, 0.533, 22.361], [4.21, 5.78, 22.368], [1.997, 1.034, 17.236], [9.457, -0.584, 22.66], [4.062, 3.217, 20.136], [5.958, 6.099, 24.187], [9.46, 6.101, 24.186], [4.216, 8.504, 22.175], [4.207, 3.253, 22.179], [2.459, -0.584, 22.66], [2.54, 9.578, 20.55], [9.956, 3.627, 16.94], [0.709, 0.528, 22.377], [4.286, 8.257, 20.094], [4.211, 7.249, 23.759], [9.306, 9.679, 20.484], [2.46, 8.542, 24.129], [7.71, 2.0, 23.756], [6.03, 0.388, 18.637], [7.7, 1.491, 18.316], [7.71, 3.257, 22.174], [5.964, 0.848, 24.184], [7.709, 7.25, 23.761], [9.458, 3.293, 24.131], [5.962, -0.587, 22.659], [9.512, 7.23, 20.03], [4.553, 6.708, 18.113], [9.292, 5.749, 18.611], [7.666, 8.249, 20.114], [7.596, 4.459, 18.227], [0.71, 2.001, 23.764], [0.806, 9.597, 18.635], [2.46, 4.663, 22.664], [9.455, 8.543, 24.132], [7.548, 6.861, 18.598], [3.558, 2.789, 15.642], [0.709, 6.28, 15.796], [5.971, 3.222, 16.097], [8.762, 6.23, 13.892], [1.607, 3.842, 18.391], [1.52, 2.986, 16.39], [8.18, 1.617, 15.327], [9.135, 6.352, 16.491], [5.194, 1.582, 14.187], [4.594, 5.093, 15.832], [1.178, 1.66, 14.654], [3.067, 1.53, 13.379], [5.28, 0.734, 16.77], [0.743, 6.535, 18.208], [-0.253, 1.721, 19.334], [5.967, 8.305, 16.644], [8.953, 3.644, 13.051], [5.9, 7.089, 20.406], [9.985, 1.758, 13.247], [1.078, -0.336, 15.636], [6.925, 2.947, 13.742]]}, "notes_on_the_results": {"known_limit": "Where our DFT code holds a lanthanide's 4f shell in the core, it uses pslibrary's PAW files with an added f projector. That projector was set by agreement with VASP, so a repeat in VASP isn't wholly independent. "}, "run_times": ["melt and quench of 2 cells with the learned potential PET-MAD, 64 runs (164 atoms): 3,252 to 5,712 s each on 4 vCPUs (AMD EPYC, Intel Xeon).", "r²SCAN relaxation in VASP, 128 runs (164 atoms): 1,380 to 11,804 s each on 16 vCPUs (AMD EPYC, Intel Xeon).", "HSE06 single point in VASP, 4 runs (164 atoms): 1,364 to 2,276 s each on 16 vCPUs (AMD EPYC)."]}